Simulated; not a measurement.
{"formula": "Hf2Ru5B2As", "space_group": "P4/mbm", "property": "relaxed structure and formation energy", "method": {"name": "r²SCAN", "program": "dft", "known_error": "On alloys and other crystals with few anions or none in our tests, it missed measured formation enthalpies by 0.05 eV per atom and volumes by 1.5% on average. Its competing phases and elements may have used any of our builds. Put on one zero, their energies agreed within 0.13 meV per atom in nine of ten, but about one magnetic run in fifty ended in another state."}, "notes": ["A learned potential took the relaxation's first steps, and DFT finished it. No distortion of lower symmetry was looked for, except any that an order of spins or orbitals brings, so the crystal may be unstable against one.", "The values with spin–orbit coupling rest on a further run, with no atom moved. All the others leave it out.", "The hull is built from a list of measured and predicted phases of these elements, in the same method. Most of those were relaxed by a learned potential and then loosely by DFT, which in a few left the potential's cell as it was.", "In our tests the cohesive energies of 22 transition metals missed by 0.4 eV per atom on average, and a compound carries its elements' errors in proportion.", "The states at the Fermi level are averaged over about 0.1 eV.", "A label such as Ru1 counts that element's sites, in the structure's order.", "Our list of phases has no other structure of this formula, so none was compared."], "values": {"formation_energy_eV_per_atom": -0.708, "energy_above_hull_meV_per_atom": 0, "cohesive_energy_eV_per_atom": 6.65, "band_gap_eV": 0.0, "states_at_fermi_level_per_eV_per_atom": 0.3, "unenhanced_sommerfeld_coefficient_mJ_per_K2_per_mol_of_atoms": 0.7, "density_g_per_cm3": 12.1, "volume_Å3_per_atom": 13.16, "magnetic_order": "none", "formation_energy_with_spin_orbit_eV_per_atom": -0.709, "band_gap_with_spin_orbit_eV": 0.0, "states_at_fermi_level_with_spin_orbit_per_eV_per_atom": 0.3, "dimensions_of_bonding": 3, "is_polar": false, "nearest_neighbours_Å": {"Ru–B": 2.21, "Ru–As": 2.58, "Hf–B": 2.65}, "neighbours": {"Hf": "3 B (1 at 2.65 and 2 at 2.81 Å), 10 Ru (2 at 2.76, 4 at 2.84 and 4 at 2.93 Å) and 2 Hf at 3.05 Å", "Ru1": "4 B at 2.22 Å, 6 Ru (4 at 2.74 and 2 at 3.05 Å) and 4 Hf at 2.76 Å", "Ru2": "2 B at 2.21 Å (87° apart), 2 As at 2.58 Å, 6 Ru at 2.74 to 3.05 Å and 4 Hf (2 at 2.84 and 2 at 2.93 Å)", "B": "6 Ru (4 at 2.21 and 2 at 2.22 Å) and 3 Hf (1 at 2.65 and 2 at 2.81 Å)", "As": "8 Ru at 2.58 Å [AsRu₈ cube]"}, "lowest_mixture_of_other_formulas": [{"formula": "Hf2Ru5B4", "space_group": "Pbam", "share_of_atoms": 0.458, "formation_energy_eV_per_atom": -0.624, "structure_is_by_analogy": true}, {"formula": "Hf4Ru7As6", "space_group": "Im-3m", "share_of_atoms": 0.283, "formation_energy_eV_per_atom": -0.712, "structure_is_from": "Alexandria"}, {"formula": "Hf3Ru5B2", "space_group": "P4/mbm", "share_of_atoms": 0.167, "formation_energy_eV_per_atom": -0.73, "structure_is_by_analogy": true}, {"formula": "Ru", "share_of_atoms": 0.092}], "energy_above_that_mixture_meV_per_atom": -99}, "structure": {"cell": {"a": 9.296, "c": 3.046}, "sites": [["Hf", "4g", 0.1751, 0.6751, 0], ["Ru", "2c", 0, 0.5, 0.5], ["Ru", "8j", 0.0695, 0.2132, 0.5], ["B", "4g", 0.3769, 0.8769, 0], ["As", "2a", 0, 0, 0]], "relaxed_in": "r²SCAN", "before_relaxation": {"source": "a calculated one from the Alexandria database", "space_group": "P4/mbm", "cell": {"a": 9.362, "c": 3.063}, "sites": [["Hf", "4g", 0.1751, 0.6751, 0], ["Ru", "2c", 0, 0.5, 0.5], ["Ru", "8j", 0.0698, 0.2133, 0.5], ["B", "4g", 0.3768, 0.8768, 0], ["As", "2a", 0, 0, 0]]}}, "notes_on_the_results": {"notes": ["The formation energy is relative to hcp Hf, hcp Ru, α-rhombohedral B and black As (not its usual form).", "The relaxed crystal is itself among the listed phases, one from Alexandria.", "No lower state came from starting with parallel spins.", "Its electrons could fill whole bands, but these overlap the next by at least 1.35 eV."]}, "run_times": {"relaxation_and_ground_state": ["The learned potential PET-MAD, first guess at the structure, which DFT may not use (20 atoms): 16 s on 4 vCPUs (AMD EPYC).", "r²SCAN single point, 4 runs (20 atoms): from 27 s (126 k-points, light settings) to 1.7 min (126 k-points, spin-polarised, light settings) on 4 vCPUs (Intel Xeon), summing to 3.6 min.", "r²SCAN single point (20 atoms, 324 k-points): 8 s on 16 vCPUs (AMD EPYC).", "r²SCAN relaxation, 2 runs (20 atoms): 11 s (324 k-points, 3 steps) and 15 s (144 k-points, 5 steps) on 16 vCPUs.", "r²SCAN single point with band energies (20 atoms, 162 k-points, bands at 114 k-points): 16 s on 16 vCPUs (AMD EPYC).", "r²SCAN single point with density of states (20 atoms, 108 k-points, 864-point k-mesh for the density of states): 14 s on 16 vCPUs (AMD EPYC).", "r²SCAN+SOC single point with density of states (20 atoms, 108 k-points, 864-point k-mesh for the density of states): 79 s on 16 vCPUs (Intel Xeon).", "Together these used 54 vCPU-minutes."]}}